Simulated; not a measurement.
{"formula": "Y6AgAl3", "space_group": "P2_1/m", "property": "electric field gradients and quadrupole couplings", "method": {"name": "r²SCAN", "program": "dft", "known_error": "In our tests on 74 crystals, none a known magnet or with a U, 83 quadrupole couplings lay typically 10% from the measured ones, but small ones can be far off, and in four salts with nearly degenerate d orbitals Fe's Mössbauer splittings were mostly 1.6 to 3 times too large."}, "notes": ["The gradients are for atoms at rest. Vzz is the tensor's principal value of largest size. A coupling is the size of eQVzz/h, for the isotope's tabulated quadrupole moment Q (Stone, IAEA, INDC(NDS)-0833, 2021). A site's number counts its element's sites in the structure's order.", "The gradients are those of the magnetic state, whose order, uneven filling of the orbitals or slight distortion can give a site a gradient or an asymmetry that the structure's symmetry forbids. Where it makes a site's atoms differ, the largest is given. An NQR line leaves out the hyperfine field of that order, which would split it."], "caution": "Some of these results are doubtful; see the notes after them.", "values": {"sites": {"Y1": {"Vzz_1e21_V_per_m2": -1.3, "asymmetry": 0.91}, "Y2": {"Vzz_1e21_V_per_m2": -1.91, "asymmetry": 0.53}, "Y3": {"Vzz_1e21_V_per_m2": -3.58, "asymmetry": 0.59}, "Y4": {"Vzz_1e21_V_per_m2": -3.4, "asymmetry": 0.43}, "Y5": {"Vzz_1e21_V_per_m2": 2.23, "asymmetry": 0.56}, "Y6": {"Vzz_1e21_V_per_m2": 4.32, "asymmetry": 0.64}, "Ag": {"Vzz_1e21_V_per_m2": 1.73, "asymmetry": 0.6}, "Al1": {"Vzz_1e21_V_per_m2": -0.8, "asymmetry": 1.0, "isotope": "27Al", "quadrupole_coupling_size_MHz": 2.85, "highest_NQR_line_MHz": 0.754}, "Al2": {"Vzz_1e21_V_per_m2": -1.91, "asymmetry": 0.58, "Vzz_axis": "along b", "isotope": "27Al", "quadrupole_coupling_size_MHz": 6.76, "highest_NQR_line_MHz": 1.91}, "Al3": {"Vzz_1e21_V_per_m2": -1.36, "asymmetry": 0.03, "Vzz_axis": "at 59° to its shortest bond (to Y)", "isotope": "27Al", "quadrupole_coupling_size_MHz": 4.84, "highest_NQR_line_MHz": 1.45}}}, "structure": {"cell": {"a": 9.127, "b": 5.157, "c": 11.462, "beta": 109.37}, "sites": [["Y", "2e", 0.0354, 0.25, 0.4134], ["Y", "2e", 0.2509, 0.25, 0.999], ["Y", "2e", 0.3681, 0.25, 0.3438], ["Y", "2e", 0.389, 0.25, 0.63], ["Y", "2e", 0.6635, 0.25, 0.1915], ["Y", "2e", 0.8421, 0.25, 0.8323], ["Ag", "2e", 0.547, 0.25, 0.9001], ["Al", "2e", 0.1108, 0.25, 0.7161], ["Al", "2e", 0.7294, 0.25, 0.5307], ["Al", "2e", 0.9729, 0.25, 0.1248]], "relaxed_in": "r²SCAN", "starting_structure": "a calculated one from the Alexandria database"}, "ground_state": {"method": "r²SCAN", "program": "dft", "energy_above_hull_meV_per_atom": 64, "magnetic_order": "ferromagnetic", "kind_of_order_is_decided_in_this_method": false}, "notes_on_the_results": {"notes": ["By Löwdin's projections, Al1's p orbital along the axis of Vzz holds 0.85 electrons, and the two across it 0.80 each on average; Al2's p orbital along the axis of Vzz holds 0.91 electrons, and the two across it 0.81 each on average; Al3's p orbital along the axis of Vzz holds 0.93 electrons, and the two across it 0.76 each on average. These counts move charge from anions to cations, so they compare only between sites with like neighbours, and to about 0.03 electron. In our tests an imbalance of under 0.2 electron followed the gradient poorly.", "At Y1, Y2, Y3, Y4, Y5, Y6 and Ag, a coarser mesh of k-points may change the gradient by up to a quarter, or by 0.04 × 10²¹ V/m² where it is small.", "Where the asymmetry is near 1, Vzz's sign and axis say little.", "The remaining notes are on the crystal's structure and ground state.", "The magnetic order is undecided, since the lowest states are too close to rank with confidence. DFT often gives a metal weak moments that the real one lacks, so this one's may not be real."]}, "run_times": {"this_property": ["r²SCAN single point with electric field gradients, 2 runs (20 atoms, spin-polarised): 43 s (168 k-points) and 98 s (378 k-points) on 16 vCPUs (AMD EPYC).", "r²SCAN single point (20 atoms, 168 k-points, spin-polarised): 65 s on 16 vCPUs (AMD EPYC).", "Together these used 55 vCPU-minutes."]}}